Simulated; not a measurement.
{"formula": "PbP7", "space_group": "P2_1/c", "property": "electric field gradients and quadrupole couplings", "method": {"name": "r²SCAN", "program": "dft", "known_error": "In our tests on 74 crystals, 83 quadrupole couplings of various elements lay typically 10% from the measured ones, and within 25% four times in five, though small ones can be far off."}, "notes": ["The gradients are for atoms at rest. Vzz is the tensor's principal value of largest size. A site's number counts its element's sites in the structure's order.", "Spin–orbit coupling is left out, which can move the gradients at and beside Pb. In our tests it moved some heavy elements' by next to nothing, and Bi's in Bi₂Se₃ by over half.", "We haven't compared a gradient at Pb with measurement, so the known error doesn't cover it.", "The remaining notes are on the crystal's structure and ground state.", "With spin–orbit coupling a gap in r²SCAN is usually too narrow, so it needn't be nearer the real one than the gap without."], "caution": "Some of these results are doubtful; see the notes after them.", "structure": {"cell": {"a": 9.772, "b": 6.874, "c": 12.757, "beta": 122.73}, "sites": [["Pb", "4e", 0.1979, 0.0182, 0.4368], ["P", "4e", 0.0397, 0.098, 0.8213], ["P", "4e", 0.0507, 0.0857, 0.0868], ["P", "4e", 0.2648, 0.571, 0.4032], ["P", "4e", 0.2954, 0.5499, 0.6882], ["P", "4e", 0.3616, 0.0694, 0.8002], ["P", "4e", 0.4004, 0.0845, 0.0878], ["P", "4e", 0.4134, 0.1215, 0.361]], "relaxed_in": "r²SCAN", "starting_structure": "a calculated one from the Materials Project"}, "values": {"sites": {"Pb": {"Vzz_1e21_V_per_m2": -22.0, "asymmetry": 0.03}, "P1": {"Vzz_1e21_V_per_m2": -7.96, "asymmetry": 0.68, "Vzz_axis": "at 88° to its shortest bond (to P)"}, "P2": {"Vzz_1e21_V_per_m2": -6.8, "asymmetry": 0.07, "Vzz_axis": "at 61° to its shortest bond (to P)"}, "P3": {"Vzz_1e21_V_per_m2": -7.51, "asymmetry": 0.22, "Vzz_axis": "along b"}, "P4": {"Vzz_1e21_V_per_m2": -8.01, "asymmetry": 0.11, "Vzz_axis": "along b"}, "P5": {"Vzz_1e21_V_per_m2": -8.89, "asymmetry": 0.05, "Vzz_axis": "at 69° to its shortest bond (to P)"}, "P6": {"Vzz_1e21_V_per_m2": -7.33, "asymmetry": 0.17, "Vzz_axis": "at 60° to its shortest bond (to P)"}, "P7": {"Vzz_1e21_V_per_m2": -8.07, "asymmetry": 0.85, "Vzz_axis": "at 78° to its shortest bond (to P)"}}}, "ground_state": {"method": "r²SCAN", "program": "dft", "energy_above_hull_meV_per_atom": 0, "magnetic_order": "none"}, "notes_on_the_results": {"notes": ["By Löwdin's projections, P4's p orbital along the axis of Vzz holds 1.37 electrons, and the two across it 0.96 each on average; P5's p orbital along the axis of Vzz holds 1.39 electrons, and the two across it 0.96 each on average; P7's p orbital along the axis of Vzz holds 1.43 electrons, and the two across it 1.03 each on average. These counts move charge from anions to cations, so they compare only between sites with like neighbours, and to about 0.03 electron. In our tests such counts followed large changes of a gradient, but not always those of about 10%.", "Where the asymmetry is near 1, Vzz's sign and axis say little.", "The remaining notes are on the crystal's structure and ground state.", "Another structure of this formula, one built by analogy in space group P1, is large and not calculated here, and lies about 8 meV per atom below the crystal by learned potentials' estimate. That is too little for an estimate to count, so the energy above the hull may be too low. The estimate rests on a structure that a learned potential relaxed, and DFT didn't.", "Spin–orbit coupling narrows the gap in r²SCAN little, if at all. In our tests on such compounds of Pb, Bi or Po, that gap was typically 20 to 30% narrower than HSE06's, which may itself be too wide."]}, "run_times": {"this_property": ["r²SCAN single point with electric field gradients (32 atoms, 60 k-points): 14 s on 16 vCPUs (AMD EPYC).", "r²SCAN single point (32 atoms, 60 k-points): 19 s on 16 vCPUs (AMD EPYC).", "Together these used 8.8 vCPU-minutes."]}}